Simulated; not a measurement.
{"formula": "Al2O3", "space_group": "R-3c", "property": "a dopant's or impurity's charge states, levels and formation energy", "of": {"defect": "B on O's site"}, "series": ["Guests on O's site in Al2O3 (R-3c)", "B on O's site in different crystals"], "results": {"r²SCAN": {"method": {"name": "r²SCAN supercell at one k-point, searched from several starting structures in PBEsol, corrected for its size, and set against HSE06's band edges, with the energies of the states that are stable or nearly so from a larger supercell of 190 atoms", "program": "VASP 6.6.1 for the supercells and the alignment of the band edges, and our DFT code for the host's permittivities, gap in HSE06 and competing phases, with our own scripts for the search, the relaxations and the size correction", "known_error": "As it's run here, against 16 measured levels of s and p elements on a site (12 in Si or Ge), this method was 0.09 eV off on average, or 7% of the gap (34% at worst), where guessing mid-gap is 31% off. That passed our mark. It gave no value for 2 more. The tests of the method as it's run here weren't blind: the calculation, and our rules for which values count, were refined after results on those cases had been seen, though nothing was fitted to them. Formation energies were checked only for 8 interstitial 3d metals in Si, and were 0.43 eV (16%) from measured ones on average, and mostly too low.", "formation_energies": "They are VASP's, all lowered by 0.19 eV, which is our DFT code's difference from it on single points at a charge of +2, each with its own elements. That is because VASP's PAW files here are lighter."}, "values": {"host_band_gap_in_HSE06_eV": 8.11, "stable_charges": [5, 4, 3, 2, 1, 0, -1, -2, -3], "transition_levels": [{"charges": "+5/+4", "above_valence_band_eV": 2.22, "below_conduction_band_eV": 5.89}, {"charges": "+4/+3", "above_valence_band_eV": 2.4, "below_conduction_band_eV": 5.71}, {"charges": "+3/+2", "above_valence_band_eV": 3.93, "below_conduction_band_eV": 4.18}, {"charges": "+2/+1", "above_valence_band_eV": 4.44, "below_conduction_band_eV": 3.67}, {"charges": "+1/0", "above_valence_band_eV": 4.61, "below_conduction_band_eV": 3.5}, {"charges": "0/-1", "above_valence_band_eV": 5.14, "below_conduction_band_eV": 2.97}, {"charges": "-1/-2", "above_valence_band_eV": 6.26, "below_conduction_band_eV": 1.85}, {"charges": "-2/-3", "above_valence_band_eV": 7.79, "below_conduction_band_eV": 0.32}], "formation_energy_with_fermi_level_at_valence_band_top_eV": {"+5": -11.39, "+4": -9.17, "+3": -6.78, "+2": -2.85, "+1": 1.59, "0": 6.2, "-1": 11.34, "-2": 17.6, "-3": 25.39}, "formation_energy_with_fermi_level_in_mid_gap_eV": 5.26, "growth_for_these_energies": {"favours_the_defect": "most", "chemical_potentials_from_elements_at_0_K_eV": {"B": -0.09, "O": -5.51}, "in_equilibrium_with": ["elemental Al", "solid Al₂₃B₅₀ from the Materials Project"]}, "unpaired_electrons": {"+5": 0, "+4": 1, "+3": 0, "+2": 1, "+1": 0, "0": 1, "-1": 0, "-2": 1, "-3": 0}, "capture_of_a_carrier": {"charge_before": 3, "captures": "electron", "zero_phonon_line_eV": 4.18, "relaxation_energy_eV": 3.11, "mean_phonon_energy_meV": null, "huang_rhys_factor": null, "classical_barrier_to_nonradiative_capture_eV": null, "emission_peak_if_radiative_eV": null, "emission_width_at_300_K_eV": null}}, "bader_charges": {"method": "Bader's partition of r²SCAN's density in our DFT code, on VASP's structures and spins, in units of e. They are usually much smaller than formal charges.", "by_the_cell's_charge": {"+5": {"guest": 2.39, "atom_that_it_replaces": -1.73, "nearest_neighbours": [{"element": "O", "count": 2, "mean_charge": -1.68, "in_the_perfect_crystal": -1.73}]}, "+4": {"guest": 1.68, "atom_that_it_replaces": -1.73, "nearest_neighbours": [{"element": "O", "count": 2, "mean_charge": -1.68, "in_the_perfect_crystal": -1.73}]}, "+3": {"guest": 0.95, "atom_that_it_replaces": -1.73, "nearest_neighbours": [{"element": "O", "count": 2, "mean_charge": -1.69, "in_the_perfect_crystal": -1.73}]}, "+2": {"guest": 0.07, "atom_that_it_replaces": -1.73, "nearest_neighbours": [{"element": "O", "count": 2, "mean_charge": -1.72, "in_the_perfect_crystal": -1.73}]}, "+1": {"guest": -0.74, "atom_that_it_replaces": -1.73, "nearest_neighbours": [{"element": "O", "count": 2, "mean_charge": -1.68, "in_the_perfect_crystal": -1.73}]}, "0": {"guest": -1.64, "atom_that_it_replaces": -1.73, "nearest_neighbours": [{"element": "Al", "count": 4, "mean_charge": 2.55, "in_the_perfect_crystal": 2.6}]}, "−1": {"guest": -2.26, "atom_that_it_replaces": -1.73, "nearest_neighbours": [{"element": "Al", "count": 4, "mean_charge": 2.53, "in_the_perfect_crystal": 2.6}]}, "−2": {"guest": -2.87, "atom_that_it_replaces": -1.73, "nearest_neighbours": [{"element": "Al", "count": 4, "mean_charge": 2.51, "in_the_perfect_crystal": 2.6}]}, "−3": {"guest": -3.44, "atom_that_it_replaces": -1.73, "nearest_neighbours": [{"element": "Al", "count": 4, "mean_charge": 2.48, "in_the_perfect_crystal": 2.6}]}}}, "second_code": {"method": "Our DFT code repeated the stable states in r²SCAN as single points on VASP's structures and spins, with its own PAW files and its own energies of the elements. It then searched each for a lower electronic state, with the spin free and the atoms held. The structures, the band edges, any change in a larger supercell and any hydrogen-like estimate are taken from the first calculation, so those aren't checked.", "levels_above_valence_band": {"(+5/+4)": {"VASP_eV": 2.22, "dft_eV": 2.24, "difference_as_percent_of_the_gap": 0.2}, "(+4/+3)": {"VASP_eV": 2.4, "dft_eV": 2.43, "difference_as_percent_of_the_gap": 0.4}, "(+3/+2)": {"VASP_eV": 3.93, "dft_eV": 3.98, "difference_as_percent_of_the_gap": 0.6}, "(+2/+1)": {"VASP_eV": 4.44, "dft_eV": 4.46, "difference_as_percent_of_the_gap": 0.2}, "(+1/0)": {"VASP_eV": 4.61, "dft_eV": 4.67, "difference_as_percent_of_the_gap": 0.8}, "(0/−1)": {"VASP_eV": 5.14, "dft_eV": 5.1, "difference_as_percent_of_the_gap": -0.5}, "(−1/−2)": {"VASP_eV": 6.26, "dft_eV": 6.21, "difference_as_percent_of_the_gap": -0.7}, "(−2/−3)": {"VASP_eV": 7.79, "dft_eV": 7.71, "difference_as_percent_of_the_gap": -1.0}}, "formation_energy_from_the_elements_in_mid_gap": {"VASP_eV": 10.88, "dft_eV": 10.68, "difference_as_percent": -1.8}, "search_by_charge": {"+5": "It found no state more than 0.05 eV lower.", "+4": "It found no state more than 0.05 eV lower.", "+3": "It found no state more than 0.05 eV lower.", "+2": "It found no state more than 0.05 eV lower.", "+1": "It found no state more than 0.05 eV lower.", "0": "It found no state more than 0.05 eV lower.", "−1": "It found no state more than 0.05 eV lower.", "−2": "It found no state more than 0.05 eV lower.", "−3": "It found no state more than 0.05 eV lower."}}, "g0w0": {"method": "Our DFT code ran G₀W₀ from r²SCAN, without spin–orbit coupling, on the host's own cell, with a k-mesh of 3×3×3, and on the defect's closed shells, with the supercell's 80 sites and one k-point. A closed shell's quasiparticle gives the level with the atoms held, and our own code corrects that for the cell's size, taking its charge as a point. VASP's energy of the relaxation that follows is added where an electron leaves, and subtracted where one arrives. A level that takes several electrons at once is the mean of its steps. These levels weren't converged in the cell's size or checked against measurements, and a d or f level can depend strongly on the functional from which G₀W₀ starts.", "host's_gap_eV": 9.68, "levels": {"(+5/+4)": {"r²SCAN's_level_as_percent_of_HSE06's_gap": 27, "G₀W₀'s_level_above_its_valence_band_eV": 3.12, "as_percent_of_its_gap": 32, "steps": [{"from_charge": 5, "to_charge": 4, "G₀W₀'s_level_with_the_atoms_held_eV": 5.58, "r²SCAN's_relaxation_energy_eV": 2.44, "change_in_a_larger_supercell_eV": -0.03}]}, "(+4/+3)": {"r²SCAN's_level_as_percent_of_HSE06's_gap": 30, "G₀W₀'s_level_above_its_valence_band_eV": 2.88, "as_percent_of_its_gap": 30, "steps": [{"from_charge": 3, "to_charge": 4, "G₀W₀'s_level_with_the_atoms_held_eV": 0.93, "r²SCAN's_relaxation_energy_eV": 1.96}]}, "(+3/+2)": {"r²SCAN's_level_as_percent_of_HSE06's_gap": 48, "G₀W₀'s_level_above_its_valence_band_eV": 4.77, "as_percent_of_its_gap": 49, "steps": [{"from_charge": 3, "to_charge": 2, "G₀W₀'s_level_with_the_atoms_held_eV": 7.93, "r²SCAN's_relaxation_energy_eV": 3.11, "change_in_a_larger_supercell_eV": -0.04}]}, "(+2/+1)": {"r²SCAN's_level_as_percent_of_HSE06's_gap": 55, "G₀W₀'s_level_above_its_valence_band_eV": 4.97, "as_percent_of_its_gap": 51, "steps": [{"from_charge": 1, "to_charge": 2, "G₀W₀'s_level_with_the_atoms_held_eV": 3.53, "r²SCAN's_relaxation_energy_eV": 1.47, "change_in_a_larger_supercell_eV": -0.02}]}, "(+1/0)": {"r²SCAN's_level_as_percent_of_HSE06's_gap": 57, "G₀W₀'s_level_above_its_valence_band_eV": 5.53, "as_percent_of_its_gap": 57, "steps": [{"from_charge": 1, "to_charge": 0, "G₀W₀'s_level_with_the_atoms_held_eV": 9.07, "r²SCAN's_relaxation_energy_eV": 3.42, "change_in_a_larger_supercell_eV": -0.12}]}, "(0/−1)": {"r²SCAN's_level_as_percent_of_HSE06's_gap": 63, "G₀W₀'s_level_above_its_valence_band_eV": 5.76, "as_percent_of_its_gap": 60, "steps": [{"from_charge": -1, "to_charge": 0, "G₀W₀'s_level_with_the_atoms_held_eV": 4.54, "r²SCAN's_relaxation_energy_eV": 1.3, "change_in_a_larger_supercell_eV": -0.08}]}, "(−1/−2)": {"r²SCAN's_level_as_percent_of_HSE06's_gap": 77, "G₀W₀'s_level_above_its_valence_band_eV": 7.11, "as_percent_of_its_gap": 73, "steps": [{"from_charge": -1, "to_charge": -2, "G₀W₀'s_level_with_the_atoms_held_eV": 8.45, "r²SCAN's_relaxation_energy_eV": 1.27, "change_in_a_larger_supercell_eV": -0.06}]}, "(−2/−3)": {"r²SCAN's_level_as_percent_of_HSE06's_gap": 96, "G₀W₀'s_level_above_its_valence_band_eV": 8.48, "as_percent_of_its_gap": 88, "steps": [{"from_charge": -3, "to_charge": -2, "G₀W₀'s_level_with_the_atoms_held_eV": 7.3, "r²SCAN's_relaxation_energy_eV": 1.22, "change_in_a_larger_supercell_eV": -0.04}]}}}}, "HSE06": {"method": {"name": "HSE06 supercell at one k-point, with the atoms relaxed from where r²SCAN left them after a search in PBEsol, and corrected for its size, with r²SCAN's changes of energy in a larger supercell of 190 atoms", "program": "Our DFT code, after the semilocal runs in VASP 6.6.1, with our own scripts for the search, the relaxations and the size correction", "known_error": "As it's run here, against 18 measured levels of s and p elements on a site (13 in Si or Ge), this method was 0.08 eV off on average, or 9% of the gap (36% at worst), and mostly too high, where guessing mid-gap is 32% off. That passed our mark. The tests of the method as it's run here weren't blind: the calculation, and our rules for which values count, were refined after results on those cases had been seen, though nothing was fitted to them."}, "values": {"host_band_gap_eV": 8.12, "stable_charges": [5, 3, 2, 1, 0, -1, -2, -3], "further_charges_may_be_stable": true, "transition_levels": [{"charges": "+5/+3", "above_valence_band_eV": 2.29, "below_conduction_band_eV": 5.83}, {"charges": "+3/+2", "above_valence_band_eV": 4.06, "below_conduction_band_eV": 4.06}, {"charges": "+2/+1", "above_valence_band_eV": 4.28, "below_conduction_band_eV": 3.84}, {"charges": "+1/0", "above_valence_band_eV": 4.8, "below_conduction_band_eV": 3.32}, {"charges": "0/-1", "above_valence_band_eV": 4.9, "below_conduction_band_eV": 3.22}, {"charges": "-1/-2", "above_valence_band_eV": 6.15, "below_conduction_band_eV": 1.97}, {"charges": "-2/-3", "above_valence_band_eV": 7.52, "below_conduction_band_eV": 0.6}], "capture_of_a_carrier": {"charge_before": 2, "captures": "hole", "zero_phonon_line_eV": 4.06, "relaxation_energy_eV": 2.23, "mean_phonon_energy_meV": null, "huang_rhys_factor": null, "classical_barrier_to_nonradiative_capture_eV": null, "emission_peak_if_radiative_eV": 1.84, "emission_width_at_300_K_eV": 1.13}}}, "DD-RSH-CAM": {"method": {"name": "DD-RSH-CAM supercell at one k-point, with the atoms relaxed from where r²SCAN left them after a search in PBEsol, and corrected for its size, with r²SCAN's changes of energy in a larger supercell of 190 atoms", "program": "Our DFT code, after the semilocal runs in VASP 6.6.1, with our own scripts for the search, the relaxations and the size correction", "known_error": "As it's run here, against 16 measured levels of s and p elements on a site (13 in Si or Ge), this method was 0.10 eV off on average, or 10% of the gap (42% at worst), and mostly too high, where guessing mid-gap is 31% off. That passed our mark. It gave no value for 2 more. The tests of the method as it's run here weren't blind: the calculation, and our rules for which values count, were refined after results on those cases had been seen, though nothing was fitted to them."}, "values": {"host_band_gap_eV": 9.99, "stable_charges": [5, 4, 3, 2, 1, 0, -1, -2, -3], "transition_levels": [{"charges": "+5/+4", "above_valence_band_eV": 3.64, "below_conduction_band_eV": 6.35}, {"charges": "+4/+3", "above_valence_band_eV": 3.75, "below_conduction_band_eV": 6.24}, {"charges": "+3/+2", "above_valence_band_eV": 5.36, "below_conduction_band_eV": 4.63}, {"charges": "+2/+1", "above_valence_band_eV": 5.69, "below_conduction_band_eV": 4.3}, {"charges": "+1/0", "above_valence_band_eV": 6.1, "below_conduction_band_eV": 3.89}, {"charges": "0/-1", "above_valence_band_eV": 6.21, "below_conduction_band_eV": 3.78}, {"charges": "-1/-2", "above_valence_band_eV": 7.45, "below_conduction_band_eV": 2.54}, {"charges": "-2/-3", "above_valence_band_eV": 8.84, "below_conduction_band_eV": 1.15}], "capture_of_a_carrier": {"charge_before": 2, "captures": "hole", "zero_phonon_line_eV": 5.36, "relaxation_energy_eV": 2.18, "mean_phonon_energy_meV": null, "huang_rhys_factor": null, "classical_barrier_to_nonradiative_capture_eV": null, "emission_peak_if_radiative_eV": 3.18, "emission_width_at_300_K_eV": 1.14}}}}, "agreement": "The functionals r²SCAN, HSE06 and DD-RSH-CAM agree that this defect can turn positive (a donor level) or negative (an acceptor level), but not on its charges: in r²SCAN and DD-RSH-CAM it is stable at a charge of +5, +4, +3, +2, +1, 0, −1, −2 and −3; in HSE06 at +5, +3, +2, +1, 0, −1, −2 and −3. A level counts here however deep it is, and needn't dope the crystal. Further charges may be stable in HSE06. Of the levels that can be compared, (+5/+4) differs most: r²SCAN and DD-RSH-CAM put it 27% and 36% of the way up their gaps, and differ by 9% of the gap. These results aren't independent: the hybrids start from r²SCAN's structures and spins, or from each other's, and try no other charge, and r²SCAN takes HSE06's band edges.", "formation_energy_from_the_elements_in_mid_gap": {"about": "The guest comes from its element at 0 K, and any atom that it replaces returns to its own, so no compound limits their chemical potentials. The Fermi level is in the middle of HSE06's gap, and each method has its own lowest charge there. The elements have r²SCAN's structures and magnetic orders in each method, but for weak moments and moves worth under 0.05 eV, and any change that r²SCAN found in a larger supercell is added in each. Unless it's noted otherwise, the r²SCAN and rev-vdW-DF2 values are VASP's, shifted by our DFT code's difference from it on single points in r²SCAN. The HSE06 value comes from the same code and supercells as its levels, with no dispersion forces. The rev-vdW-DF2 value comes from single points in VASP on r²SCAN's structures and spins, at each charge within 0.5 eV of the lowest in r²SCAN. HSE06's and rev-vdW-DF2's formation energies haven't been checked against measurements. The charge in mid-gap is +2 in r²SCAN, +3 in HSE06, +3 in rev-vdW-DF2.", "r²SCAN": {"program": "VASP, shifted towards our DFT code", "charge": 2, "energy_eV": 10.68}, "HSE06": {"program": "our DFT code", "charge": 3, "energy_eV": 10.55, "by_charge_with_fermi_level_at_valence_band_top_eV": {"+5": -6.21, "+3": -1.63, "+2": 2.44, "+1": 6.71, "0": 11.51, "−1": 16.41, "−2": 22.57, "−3": 30.08}}, "rev-vdW-DF2": {"program": "VASP, shifted towards our DFT code", "charge": 3, "energy_eV": 10.56}, "agreement": {"on_the_sign": "they agree", "spread_eV": 0.13, "spread_as_percent_of_the_mean_size": 1}}, "explaining_quantities": {"about": "These are for the first supercell, and the charges that came out stable, except those whose energy is only an estimate. Each functional relaxes from the last one's structure, and stops once it's predicted to gain under 8 meV more (16 in r²SCAN, after its first step), so distances may be a few hundredths of an Å off its own minimum, or still the last one's. One k-point can split bonds that should be equal, by as much as 6% for a soft centre in a narrow gap, and so a splitting of that size doesn't show a real distortion. A guest's move off its site may be false too. Orbitals are Kohn–Sham ones at the supercell's one k-point, which misses the band edges, and count from that functional's own valence-band top with no correction for the cell's charge, so they aren't transition levels. The nearest atoms needn't all be bonded.", "host_band_edges_on_r²SCAN's_structure_with_the_mean_potentials_aligned": {"r²SCAN": {"valence_band_top_eV": 0.0, "conduction_band_bottom_eV": 7.15}, "HSE06": {"valence_band_top_eV": -0.88, "conduction_band_bottom_eV": 7.23}}, "host_static_permittivity_in_r²SCAN_principal_values": [9.4, 9.4, 11.4], "r²SCAN": {"moments_and_shares": "within VASP's atomic spheres", "nearest_atoms_of_the_replaced_atom_Å": {"Al": [1.86, 1.86, 1.97, 1.97]}, "by_charge": {"+5": {"nearest_atoms_Å": {"O": [1.27, 1.27, 2.37, 2.41]}, "guest_off_its_site_Å": 2.16, "largest_move_of_a_host_atom_Å": 1.55, "the_cell's_moment_μB": 0, "highest_filled_orbital": {"eV": -0.14, "percent_on_the_guest": 0}, "lowest_empty_orbital": {"eV": 5.04, "percent_on_the_guest": 12}}, "+4": {"nearest_atoms_Å": {"O": [1.34, 1.35, 2.71, 2.72]}, "guest_off_its_site_Å": 1.59, "largest_move_of_a_host_atom_Å": 1.56, "the_cell's_moment_μB": 1, "moment_on_the_guest_μB": 0.26, "highest_filled_orbital": {"eV": 1.72, "percent_on_the_guest": 37}, "lowest_empty_orbital": {"eV": 4.09, "percent_on_the_guest": 35}}, "+3": {"nearest_atoms_Å": {"O": [1.41, 1.41], "Al": [2.64, 2.65]}, "guest_off_its_site_Å": 1.32, "largest_move_of_a_host_atom_Å": 1.56, "the_cell's_moment_μB": 0, "highest_filled_orbital": {"eV": 1.75, "percent_on_the_guest": 34}, "lowest_empty_orbital": {"eV": 6.57, "percent_on_the_guest": 53}}, "+2": {"nearest_atoms_Å": {"O": [1.51, 1.55], "Al": [2.14, 2.15]}, "guest_off_its_site_Å": 1.22, "largest_move_of_a_host_atom_Å": 0.42, "the_cell's_moment_μB": 1, "moment_on_the_guest_μB": 0.35, "highest_filled_orbital": {"eV": 2.98, "percent_on_the_guest": 46}, "lowest_empty_orbital": {"eV": 5.06, "percent_on_the_guest": 44}}, "+1": {"nearest_atoms_Å": {"O": [1.62, 1.7], "Al": [2.02, 2.08]}, "guest_off_its_site_Å": 1.03, "largest_move_of_a_host_atom_Å": 0.38, "the_cell's_moment_μB": 0, "highest_filled_orbital": {"eV": 3.61, "percent_on_the_guest": 47}, "lowest_empty_orbital": {"eV": 6.84, "percent_on_the_guest": 28}}, "0": {"no_atom_moved_in_this_functional": true, "nearest_atoms_Å": {"Al": [1.97, 1.98, 2.14, 2.14]}, "guest_off_its_site_Å": 0.16, "largest_move_of_a_host_atom_Å": 0.2, "the_cell's_moment_μB": 1, "moment_on_the_guest_μB": 0.36, "highest_filled_orbital": {"eV": 2.69, "percent_on_the_guest": 48}, "lowest_empty_orbital": {"eV": 4.58, "percent_on_the_guest": 60}}, "-1": {"no_atom_moved_in_this_functional": true, "nearest_atoms_Å": {"Al": [1.94, 1.94, 2.04, 2.04]}, "guest_off_its_site_Å": 0.07, "largest_move_of_a_host_atom_Å": 0.18, "the_cell's_moment_μB": 0, "highest_filled_orbital": {"eV": 3.83, "percent_on_the_guest": 49}, "lowest_empty_orbital": {"eV": 5.41, "percent_on_the_guest": 56}}, "-2": {"no_atom_moved_in_this_functional": true, "nearest_atoms_Å": {"Al": [1.9, 1.9, 1.98, 1.98]}, "guest_off_its_site_Å": 0.05, "largest_move_of_a_host_atom_Å": 0.16, "the_cell's_moment_μB": 1, "moment_on_the_guest_μB": 0.32, "highest_filled_orbital": {"eV": 4.64, "percent_on_the_guest": 55}, "lowest_empty_orbital": {"eV": 6.63, "percent_on_the_guest": 46}}, "-3": {"nearest_atoms_Å": {"Al": [1.85, 1.85, 1.92, 1.92]}, "guest_off_its_site_Å": 0.04, "largest_move_of_a_host_atom_Å": 0.19, "the_cell's_moment_μB": 0, "highest_filled_orbital": {"eV": 5.53, "percent_on_the_guest": 48}, "lowest_empty_orbital": {"eV": 8.38, "percent_on_the_guest": 2}}}}, "HSE06": {"moments_and_shares": "Hirshfeld's and Voronoi's, in our DFT code", "nearest_atoms_of_the_replaced_atom_Å": {"Al": [1.86, 1.86, 1.97, 1.97]}, "by_charge": {"+5": {"nearest_atoms_Å": {"O": [1.27, 1.27, 2.37, 2.41]}, "guest_off_its_site_Å": 2.17, "largest_move_of_a_host_atom_Å": 1.55, "the_cell's_moment_μB": 0, "highest_filled_orbital": {"eV": -0.16, "percent_on_the_guest": 0}, "lowest_empty_orbital": {"eV": 6.29, "percent_on_the_guest": 16}}, "+3": {"nearest_atoms_Å": {"O": [1.4, 1.4], "Al": [2.64, 2.64]}, "guest_off_its_site_Å": 1.32, "largest_move_of_a_host_atom_Å": 1.56, "the_cell's_moment_μB": 0, "highest_filled_orbital": {"eV": 1.98, "percent_on_the_guest": 39}, "lowest_empty_orbital": {"eV": 7.64, "percent_on_the_guest": 47}}, "+2": {"nearest_atoms_Å": {"O": [1.5, 1.54], "Al": [2.14, 2.15]}, "guest_off_its_site_Å": 1.23, "largest_move_of_a_host_atom_Å": 0.43, "the_cell's_moment_μB": 1, "moment_on_the_guest_μB": 0.4, "highest_filled_orbital": {"eV": 3.29, "percent_on_the_guest": 44}, "lowest_empty_orbital": {"eV": 5.97, "percent_on_the_guest": 41}}, "+1": {"nearest_atoms_Å": {"O": [1.61, 1.7], "Al": [2.02, 2.08]}, "guest_off_its_site_Å": 1.04, "largest_move_of_a_host_atom_Å": 0.38, "the_cell's_moment_μB": 0, "highest_filled_orbital": {"eV": 3.79, "percent_on_the_guest": 44}, "lowest_empty_orbital": {"eV": 7.94, "percent_on_the_guest": 27}}, "0": {"nearest_atoms_Å": {"Al": [1.98, 1.98, 2.16, 2.16]}, "guest_off_its_site_Å": 0.16, "largest_move_of_a_host_atom_Å": 0.21, "the_cell's_moment_μB": 1, "moment_on_the_guest_μB": 0.45, "highest_filled_orbital": {"eV": 2.99, "percent_on_the_guest": 48}, "lowest_empty_orbital": {"eV": 5.77, "percent_on_the_guest": 49}}, "-1": {"nearest_atoms_Å": {"Al": [1.95, 1.95, 2.04, 2.04]}, "guest_off_its_site_Å": 0.07, "largest_move_of_a_host_atom_Å": 0.18, "the_cell's_moment_μB": 0, "highest_filled_orbital": {"eV": 4.05, "percent_on_the_guest": 48}, "lowest_empty_orbital": {"eV": 6.54, "percent_on_the_guest": 53}}, "-2": {"nearest_atoms_Å": {"Al": [1.9, 1.9, 1.97, 1.97]}, "guest_off_its_site_Å": 0.05, "largest_move_of_a_host_atom_Å": 0.17, "the_cell's_moment_μB": 1, "moment_on_the_guest_μB": 0.42, "highest_filled_orbital": {"eV": 4.93, "percent_on_the_guest": 53}, "lowest_empty_orbital": {"eV": 7.52, "percent_on_the_guest": 45}}, "-3": {"nearest_atoms_Å": {"Al": [1.86, 1.87, 1.93, 1.93]}, "guest_off_its_site_Å": 0.02, "largest_move_of_a_host_atom_Å": 0.18, "the_cell's_moment_μB": 0, "highest_filled_orbital": {"eV": 5.88, "percent_on_the_guest": 46}, "lowest_empty_orbital": {"eV": 9.36, "percent_on_the_guest": 1}}}}, "DD-RSH-CAM": {"moments_and_shares": "Hirshfeld's and Voronoi's, in our DFT code", "nearest_atoms_of_the_replaced_atom_Å": {"Al": [1.86, 1.86, 1.97, 1.97]}, "by_charge": {"+5": {"nearest_atoms_Å": {"O": [1.26, 1.26, 2.38, 2.42]}, "guest_off_its_site_Å": 2.18, "largest_move_of_a_host_atom_Å": 1.57, "the_cell's_moment_μB": 0, "highest_filled_orbital": {"eV": -0.2, "percent_on_the_guest": 0}, "lowest_empty_orbital": {"eV": 8.28, "percent_on_the_guest": 15}}, "+4": {"nearest_atoms_Å": {"O": [1.33, 1.33, 2.7, 2.7]}, "guest_off_its_site_Å": 1.63, "largest_move_of_a_host_atom_Å": 1.57, "the_cell's_moment_μB": 1, "moment_on_the_guest_μB": 0.44, "highest_filled_orbital": {"eV": 2.75, "percent_on_the_guest": 49}, "lowest_empty_orbital": {"eV": 7.32, "percent_on_the_guest": 38}}, "+3": {"nearest_atoms_Å": {"O": [1.39, 1.39], "Al": [2.7, 2.71]}, "guest_off_its_site_Å": 1.35, "largest_move_of_a_host_atom_Å": 1.58, "the_cell's_moment_μB": 0, "highest_filled_orbital": {"eV": 2.77, "percent_on_the_guest": 42}, "lowest_empty_orbital": {"eV": 9.88, "percent_on_the_guest": 46}}, "+2": {"nearest_atoms_Å": {"O": [1.49, 1.52], "Al": [2.16, 2.17]}, "guest_off_its_site_Å": 1.23, "largest_move_of_a_host_atom_Å": 0.45, "the_cell's_moment_μB": 1, "moment_on_the_guest_μB": 0.4, "highest_filled_orbital": {"eV": 3.9, "percent_on_the_guest": 44}, "lowest_empty_orbital": {"eV": 8.22, "percent_on_the_guest": 40}}, "+1": {"nearest_atoms_Å": {"O": [1.59, 1.69], "Al": [2.03, 2.09]}, "guest_off_its_site_Å": 1.04, "largest_move_of_a_host_atom_Å": 0.41, "the_cell's_moment_μB": 0, "highest_filled_orbital": {"eV": 4.35, "percent_on_the_guest": 44}, "lowest_empty_orbital": {"eV": 10.09, "percent_on_the_guest": 25}}, "0": {"nearest_atoms_Å": {"Al": [1.99, 1.99, 2.18, 2.18]}, "guest_off_its_site_Å": 0.18, "largest_move_of_a_host_atom_Å": 0.22, "the_cell's_moment_μB": 1, "moment_on_the_guest_μB": 0.46, "highest_filled_orbital": {"eV": 3.34, "percent_on_the_guest": 49}, "lowest_empty_orbital": {"eV": 7.79, "percent_on_the_guest": 49}}, "-1": {"nearest_atoms_Å": {"Al": [1.96, 1.96, 2.05, 2.05]}, "guest_off_its_site_Å": 0.08, "largest_move_of_a_host_atom_Å": 0.19, "the_cell's_moment_μB": 0, "highest_filled_orbital": {"eV": 4.47, "percent_on_the_guest": 49}, "lowest_empty_orbital": {"eV": 8.57, "percent_on_the_guest": 53}}, "-2": {"nearest_atoms_Å": {"Al": [1.91, 1.91, 1.98, 1.98]}, "guest_off_its_site_Å": 0.05, "largest_move_of_a_host_atom_Å": 0.18, "the_cell's_moment_μB": 1, "moment_on_the_guest_μB": 0.43, "highest_filled_orbital": {"eV": 5.39, "percent_on_the_guest": 54}, "lowest_empty_orbital": {"eV": 9.54, "percent_on_the_guest": 44}}, "-3": {"nearest_atoms_Å": {"Al": [1.87, 1.87, 1.94, 1.94]}, "guest_off_its_site_Å": 0.04, "largest_move_of_a_host_atom_Å": 0.2, "the_cell's_moment_μB": 0, "highest_filled_orbital": {"eV": 6.38, "percent_on_the_guest": 47}, "lowest_empty_orbital": {"eV": 11.32, "percent_on_the_guest": 1}}}}}, "structure": {"host": {"relaxed_in": "r²SCAN", "relaxed_by": "our DFT code", "cell": {"a": 4.759, "c": 12.996}, "sites": [["Al", "12c", 0, 0, 0.1481], ["O", "18e", 0.3064, 0, 0.25]], "starting_structure": "a measured one from the Crystallography Open Database"}, "defect_in_r²SCAN": {"supercell_vectors_Å": [[-4.759, -8.244, 0.0], [-9.519, 0.0, 0.0], [-4.759, -2.748, -8.664]], "the_16_nearest_atoms_from_the_guest_by_charge_Å": {"+5": [["O", -0.04, -1.27, 0.02], ["O", -0.04, 1.27, -0.05], ["O", -0.95, -0.11, 2.17], ["O", -0.96, 0.12, -2.21], ["Al", -1.78, -1.41, 0.93], ["Al", -1.77, 1.41, -0.96], ["O", -2.57, 0.0, -0.02], ["Al", 0.71, -0.01, 2.86], ["Al", 0.71, 0.01, -2.88], ["Al", 0.74, 2.74, 0.89], ["Al", 0.74, -2.73, -0.92], ["O", 1.45, 1.47, 2.17], ["O", 1.45, -1.46, -2.2], ["O", 1.65, -1.38, 2.16], ["O", 1.65, 1.38, -2.2], ["O", -0.76, 2.71, 2.18]], "+4": [["O", -0.59, -1.21, -0.01], ["O", -0.58, 1.21, 0.0], ["O", -1.54, -0.11, 2.22], ["O", -1.54, 0.12, -2.23], ["Al", -2.26, -1.34, 0.89], ["Al", -2.25, 1.34, -0.9], ["O", 0.87, 1.48, 2.2], ["O", 0.87, -1.47, -2.21], ["O", 1.06, -1.38, 2.2], ["O", 1.06, 1.39, -2.22], ["Al", 0.15, -2.7, -0.89], ["Al", 0.15, 2.71, 0.88], ["Al", 0.12, 0.0, 2.88], ["Al", 0.12, 0.01, -2.89], ["Al", 2.52, -1.48, 0.96], ["Al", 2.52, 1.49, -0.97]], "+3": [["O", -0.77, -1.18, -0.01], ["O", -0.77, 1.18, 0.01], ["Al", 2.13, -1.32, 0.85], ["Al", 2.13, 1.33, -0.86], ["O", 0.78, -1.37, 2.24], ["O", 0.78, 1.38, -2.24], ["O", 0.6, -1.5, -2.24], ["O", 0.6, 1.5, 2.24], ["Al", -0.12, -2.69, -0.88], ["Al", -0.12, 2.69, 0.88], ["O", -1.81, -0.1, 2.23], ["O", -1.81, 0.11, -2.23], ["Al", -0.15, 0.01, 2.89], ["Al", -0.15, -0.01, -2.89], ["Al", -2.46, -1.31, 0.86], ["Al", -2.45, 1.32, -0.86]], "+2": [["O", -0.96, -0.74, -0.9], ["O", 1.08, 0.49, -0.99], ["Al", 0.46, 2.09, 0.14], ["Al", 0.54, -0.94, 1.86], ["Al", -2.04, 0.71, -0.37], ["Al", 0.5, -0.91, -2.14], ["O", -1.03, 1.99, -1.23], ["O", 2.21, -0.77, 1.04], ["O", -0.29, -2.4, 1.02], ["O", 1.38, -2.22, -1.18], ["O", -2.61, -0.66, 1.0], ["O", 2.08, 1.8, 0.99], ["Al", -1.92, -2.2, 0.2], ["Al", 2.88, 0.51, -0.27], ["Al", -2.03, 0.53, 2.39], ["Al", 0.37, 1.98, -2.57]], "+1": [["O", -0.91, -0.82, -1.06], ["O", 1.17, 0.48, -1.14], ["Al", 0.65, -1.02, 1.62], ["Al", 0.51, 2.01, -0.04], ["Al", -1.88, 0.73, -0.55], ["Al", 0.58, -0.93, -2.23], ["O", -0.95, 2.01, -1.48], ["O", -0.2, -2.52, 0.87], ["O", 2.38, -0.84, 0.9], ["O", -2.53, -0.71, 0.85], ["Al", -1.81, -2.23, 0.04], ["O", 2.17, 1.75, 0.83], ["Al", -1.9, 0.47, 2.19], ["Al", 2.95, 0.46, -0.43], ["O", 1.48, -2.26, -1.33], ["O", -0.91, -0.87, 2.94]], "0": [["Al", 0.81, 1.52, -0.96], ["Al", 0.81, -1.52, 0.97], ["Al", -1.64, 0.14, -1.37], ["Al", -1.64, -0.14, 1.37], ["O", -0.85, -1.41, -2.08], ["O", -0.85, 1.41, 2.08], ["O", 1.53, 0.14, -2.23], ["O", -2.39, 1.28, -0.02], ["O", -2.39, -1.28, 0.03], ["O", 1.53, -0.15, 2.23], ["O", 2.45, 1.29, -0.03], ["O", 2.45, -1.29, 0.03], ["O", -0.71, 1.44, -2.28], ["O", -0.71, -1.44, 2.28], ["O", 0.04, 2.92, -0.03], ["O", 0.04, -2.92, 0.04]], "-1": [["Al", 0.93, 1.44, -0.91], ["Al", 0.93, -1.44, 0.91], ["Al", -1.56, 0.17, -1.3], ["Al", -1.56, -0.18, 1.3], ["O", -0.78, 1.42, 2.09], ["O", -0.78, -1.43, -2.09], ["O", -2.39, 1.33, -0.02], ["O", -2.4, -1.33, 0.02], ["O", -0.63, -1.44, 2.29], ["O", -0.63, 1.44, -2.29], ["O", 1.65, 0.14, -2.26], ["O", 1.65, -0.14, 2.26], ["O", 2.59, -1.3, 0.03], ["O", 2.59, 1.3, -0.03], ["O", 0.13, -2.91, 0.03], ["O", 0.13, 2.91, -0.03]], "-2": [["Al", 0.94, 1.42, -0.84], ["Al", 0.94, -1.42, 0.83], ["Al", -1.48, 0.14, -1.3], ["Al", -1.48, -0.14, 1.3], ["O", -2.38, 1.34, -0.01], ["O", -2.38, -1.35, 0.01], ["O", -0.81, 1.5, 2.19], ["O", -0.81, -1.5, -2.2], ["O", -0.62, -1.44, 2.31], ["O", -0.63, 1.44, -2.31], ["O", 1.69, 0.13, -2.28], ["O", 1.69, -0.13, 2.28], ["O", 2.63, 1.3, -0.03], ["O", 2.63, -1.3, 0.03], ["O", 0.15, 2.94, -0.02], ["O", 0.15, -2.94, 0.02]], "-3": [["Al", 0.93, -1.42, 0.73], ["Al", 0.93, 1.42, -0.75], ["Al", -1.41, -0.11, 1.3], ["Al", -1.41, 0.11, -1.3], ["O", -2.38, 1.36, -0.01], ["O", -2.37, -1.36, 0.0], ["O", -0.62, -1.45, 2.32], ["O", -0.62, 1.45, -2.33], ["O", -0.83, 1.55, 2.26], ["O", -0.83, -1.55, -2.27], ["O", 1.74, -0.14, 2.31], ["O", 1.74, 0.13, -2.31], ["O", 2.67, 1.3, -0.02], ["O", 2.67, -1.31, 0.01], ["O", 0.17, 2.98, -0.02], ["O", 0.17, -2.99, 0.01]]}}}, "notes": {"on all the methods": ["Charges from +5 to −3 were calculated, in a supercell of 80 atoms whose images lie 9.5 Å apart. There, at one mean-value k-point, away from Γ, VASP relaxed 140 defect structures with PBEsol, and then, with r²SCAN, the best at each charge that the defect held. A relaxation stops, often at its first step in the second functional, once it is predicted to gain under 4 meV more in the first or 8 meV in the second (16 after its first step), and that gain is counted. One that runs out of steps may have up to 50 meV left. The size correction (after Kumagai and Oba) uses a static permittivity of 9.4 to 11.4 by axis. Of the structures in PBEsol, 68 began from random distortions, at charges of +5, +4, +3, +2, +1, 0, −1, −2 and −3. Where PBEsol left other forms near the best there, the lowest few were relaxed in r²SCAN too. Last, 13 in PBEsol began from the best structure of a nearby charge. That stage, with its finds carried to nearby charges, lowered the first supercell's own state by 0.84 eV at +5, 1.17 eV at +4 and 0.49 eV at +3. Since the first supercell's size can decide between close structures, two more of them, at charges of +5 and +3, were relaxed in r²SCAN in a larger one too. No clearly lower state came of that.", "Only the nearest neighbours are listed, so longer bonds may be left out.", "Every value leaves out spin–orbit coupling, which in r²SCAN hardly changes the host's gap.", "The host was relaxed with its symmetry kept. On a coarser k-mesh that both codes took, VASP's gap with the supercell's PAW files differs from our DFT code's in HSE06 by −0.025 eV (−0.3%), and in DD-RSH-CAM by −0.117 eV (−1.2%). The conduction-band bottom is set by our DFT code's gap, so depths below it from VASP's cells would change by as much against VASP's own.", "DD-RSH-CAM's share of exact exchange comes from the electronic permittivity in r²SCAN, and wasn't made self-consistent. Fitted to the screening in the random-phase approximation on r²SCAN's bands, its inverse range is 1.56 Å⁻¹.", "The search can still miss a lower structure. In 91 settled defects of a random sample, twelve further random starting structures at each charge that they held lowered the least energy at some Fermi level by over 0.1 eV in 11, in r²SCAN's first supercell. The median of those falls was 0.4 eV (17% of the gap), and the largest 1.9 eV. Counting unstable charges too, 27 of 424 states fell by over 0.1 eV. This record's values include no such further random structures.", "At a charge of +3, the stage with random starts replaced the search's earlier state, for a gain of under 0.5 eV. That earlier state may not have gone on to any larger supercell or hybrid, where it could be the lower. ", "To scale any error here, 0.1 eV is 1.2% of this crystal's gap in HSE06. The tests and other runs of ours that the methods' notes cite mostly used earlier builds of the programs."], "on r²SCAN": ["Aligned by the mean electrostatic potential, HSE06's valence-band top lies 0.88 eV below r²SCAN's, and its conduction-band bottom 0.07 eV above r²SCAN's, whose gap is 7.15 eV with the supercell's settings. Unless it is said below, a deep level stays put while those edges move, so its depth changes by that edge's shift.", "With r²SCAN, VASP also relaxed the states that are stable or nearly so in a larger supercell, of 190 atoms whose images lie 12.7 Å apart, and corrected them likewise. That changed their energies by +0.13 eV at +5, +0.10 eV at +4, +0.10 eV at +3, +0.06 eV at +2, +0.04 eV at +1, −0.08 eV at 0, −0.16 eV at −1, −0.22 eV at −2 and −0.26 eV at −3. The results include those changes, while the structures and the relaxation that follows a capture are the first cell's. Any other charge takes the change of the nearest one that was repeated. Counting from the valence-band top, the first cell alone gave (+5/+4) at 2.26 eV; (+4/+3) at 2.39 eV; (+3/+2) at 3.97 eV; (+2/+1) at 4.46 eV; (+1/0) at 4.73 eV; (0/−1) at 5.22 eV; (−1/−2) at 6.32 eV; (−2/−3) at 7.83 eV. A still larger cell might move (+1/0) by up to as much again, either way.", "At a charge of −3, it has 4 Al at 1.85 to 1.92 Å, where O had 4 Al at 1.86 to 1.97 Å. At a charge of −2, with one unpaired electron and 60% of the atoms' spin on one B, it has 4 Al at 1.90 to 1.98 Å, where O had 4 Al at 1.86 to 1.97 Å. At a charge of −1, it has 4 Al at 1.94 to 2.04 Å, where O had 4 Al at 1.86 to 1.97 Å. At a charge of 0, with one unpaired electron and 58% of the atoms' spin on one B, it has 4 Al at 1.97 to 2.14 Å, where O had 4 Al at 1.86 to 1.97 Å. At a charge of +1, it has 2 O at 1.62 to 1.70 Å and 2 Al at 2.02 to 2.09 Å, where O had 4 Al at 1.86 to 1.97 Å (of which 2 Al are now 2.08 to 2.94 Å away), and lies 1.0 Å off the site.", "At a charge of +3 the defect can capture an electron from the conduction-band bottom, which frees 4.18 eV. The atoms then rearrange, by 13.9 amu^½ Å in mass-weighted distance, and give 3.11 eV to phonons, so the emission peaks at 1.07 eV. Of that relaxation, 0.11 eV is the correction for the cell's size, mostly for the ions' polarisation beyond it. The motion and its forces are only those within the cell. An atom moves by 1.5 Å or more, even to the nearest copy of the final structure. Any error in HSE06's gap passes into these energies. So this capture's relaxation probably includes a step from one well to another, which one pair of parabolas doesn't describe, and no phonon energy, Huang–Rhys factor, barrier or width is given. By these energies so much of what the capture frees goes to phonons that it would hardly give light, so its peak is only for information. In our tests of an earlier version of this method in GaN, emission peaks were 0.15 to 0.9 eV too low, or 4 to 26% of its gap.", "At a charge of +5 the correction for the cell's size is 4.0 eV. It takes the charge as a point, and hasn't been tested here at so high a charge, so what rests on that state is less sure than usual.", "O₂ is taken as no richer than at 1000 K and 1 bar, and all else is at 0 K. With the Fermi level less than 2.29 eV above the valence-band top its energy is below zero, so it would form until it had pushed the Fermi level back.", "The size correction reaches 4.0 eV in the first supercell, so the energy at a charge of +5, +4 and −3 is less sure. The charges +4 and +1 are stable by 0.09 eV at most, which is within this method's error, so they may not all be stable. Its structure at a charge of +5, +4, +3 and +2 isn't described here, and may differ by bonds that are broken or made. HSE06 often makes so wide a gap too narrow, by a few tenths of an eV or, in the widest, by over 2 eV, so levels may lie further from one edge or both than is given, and one just inside the true gap may be missed. The edges' error also passes into the formation energies of charged states, and of those with a shallow or localised carrier.", "The chemical potentials rest on energies at 0 K in r²SCAN, by our DFT code, of the elements, the host and any competing phases, each relaxed within its symmetry and searched for lower magnetic states in small cells. Those phases were picked from lists of known and predicted crystals by earlier calculations and learned potentials' estimates, so one may have been missed. Unmeasured cells that seem to be only the host with a little of the guest weren't counted.", "The potentials depend on a compound of which our lists have no measured structure. If it isn't really so stable, the defect would usually cost less."], "on HSE06": ["Our DFT code then relaxed the perfect cell and nine of the defect's structures in HSE06, on the same lattice. The perfect cell's atoms hardly moved. The valence-band top and the gap of 8.12 eV are HSE06's by our DFT code for the crystal's own cell, whose atoms were relaxed likewise, but on a k-mesh and with its symmetry kept. That widened the gap by 0.01 eV.", "At each structure's end our DFT code searched for a lower electronic state, with the net spin free. The atoms were held in that search, so it can miss a state that is lower only once they have moved. For the states that count it found none more than 0.03 eV lower.", "With r²SCAN, VASP also relaxed the states that are stable or nearly so in a larger supercell, of 190 atoms whose images lie 12.7 Å apart, and corrected them likewise. That changed their energies by +0.13 eV at +5, +0.10 eV at +4, +0.10 eV at +3, +0.06 eV at +2, +0.04 eV at +1, −0.08 eV at 0, −0.16 eV at −1, −0.22 eV at −2 and −0.26 eV at −3. HSE06 wasn't run in that cell, and its energies at those charges are given the same changes. A still larger cell might move a level by up to as much again, either way. Any other charge takes the change of the nearest one that was repeated.", "As the Fermi level rises through the gap, the defect's charge goes from +5 to +3, then +2, then +1, then 0, then −1, then −2, then −3. (+5/+3) lies 2.29 eV above the valence-band top and 5.83 eV below the conduction-band bottom. It takes more than one electron at once, but there the charge +4 lies 0.01 eV higher, so near that a negative U isn't shown. (+3/+2) lies 4.06 eV above the valence-band top and 4.06 eV below the conduction-band bottom. (+2/+1) lies 4.28 eV above the valence-band top and 3.84 eV below the conduction-band bottom. (+1/0) lies 4.80 eV above the valence-band top and 3.32 eV below the conduction-band bottom. (0/−1) lies 4.90 eV above the valence-band top and 3.22 eV below the conduction-band bottom. (−1/−2) lies 6.15 eV above the valence-band top and 1.97 eV below the conduction-band bottom. (−2/−3) lies 7.52 eV above the valence-band top and 0.60 eV below the conduction-band bottom.", "Counting from the valence-band top, the study from r²SCAN's energies, in HSE06's gap of 8.11 eV on r²SCAN's structure, has (+5/+4) at 2.22 eV; (+4/+3) at 2.40 eV; (+3/+2) at 3.93 eV; (+2/+1) at 4.44 eV; (+1/0) at 4.61 eV; (0/−1) at 5.14 eV; (−1/−2) at 6.26 eV; (−2/−3) at 7.79 eV.", "At a charge of −3, it has 4 Al at 1.86 to 1.93 Å, where O had 4 Al at 1.86 to 1.97 Å. At a charge of −2, with one unpaired electron and 43% of the atoms' spin on one B, it has 4 Al at 1.90 to 1.97 Å, where O had 4 Al at 1.86 to 1.97 Å. At a charge of −1, it has 4 Al at 1.95 to 2.04 Å, where O had 4 Al at 1.86 to 1.97 Å. At a charge of 0, with one unpaired electron and 46% of the atoms' spin on one B, it has 4 Al at 1.98 to 2.16 Å, where O had 4 Al at 1.86 to 1.97 Å. At a charge of +1, it has 2 O at 1.61 to 1.70 Å and 2 Al at 2.02 to 2.09 Å, where O had 4 Al at 1.86 to 1.97 Å (of which 2 Al are now 2.08 to 2.94 Å away), and lies 1.0 Å off the site.", "The defect's own relaxation in HSE06 gained 0.01 eV at +5, 0.01 eV at +4, 0.01 eV at +3, 0.01 eV at +2, 0.01 eV at +1, 0.01 eV at 0, 0.01 eV at −1, 0.01 eV at −2 and 0.01 eV at −3.", "At a charge of +2 the defect can capture a hole from the valence-band top, which frees 4.06 eV. The atoms then rearrange, by 14.0 amu^½ Å in mass-weighted distance, and give 2.23 eV to phonons, so the emission peaks at 1.84 eV. Of that relaxation, 1.07 eV is the correction for the cell's size, mostly for the ions' polarisation beyond it. The motion and its forces are only those within the cell. An atom moves by 1.5 Å or more, even to the nearest copy of the final structure. Any error in HSE06's gap passes into these energies. One pair of parabolas doesn't describe so long a move, so the phonons' energy, the Huang–Rhys factor and the barrier can't be trusted. This hybrid's light, as it's calculated here, wasn't checked against measurement.", "At a charge of +5 the correction for the cell's size is 3.9 eV. It takes the charge as a point, and hasn't been tested here at so high a charge, so what rests on that state is less sure than usual.", "The charges +2 and 0 are stable by 0.11 eV at most, which is within this method's error, so they may not all be stable. HSE06 often makes so wide a gap too narrow, by a few tenths of an eV or, in the widest, by over 2 eV, so levels may lie further from one edge or both than is given, and one just inside the true gap may be missed."], "on DD-RSH-CAM": ["Our DFT code then relaxed the perfect cell and nine of the defect's structures in DD-RSH-CAM, on the same lattice. The perfect cell's atoms hardly moved. The valence-band top and the gap of 9.99 eV are DD-RSH-CAM's by our DFT code for the crystal's own cell, whose atoms were relaxed likewise, but on a k-mesh and with its symmetry kept. That widened the gap by 0.01 eV. DD-RSH-CAM's share of exact exchange falls from 100% at short range to 32% at long range, which is the inverse of the crystal's electronic permittivity, and is half way between at 0.3 Å.", "At each structure's end our DFT code searched for a lower electronic state, with the net spin free. The atoms were held in that search, so it can miss a state that is lower only once they have moved. For the states that count it found none more than 0.03 eV lower.", "With r²SCAN, VASP also relaxed the states that are stable or nearly so in a larger supercell, of 190 atoms whose images lie 12.7 Å apart, and corrected them likewise. That changed their energies by +0.13 eV at +5, +0.10 eV at +4, +0.10 eV at +3, +0.06 eV at +2, +0.04 eV at +1, −0.08 eV at 0, −0.16 eV at −1, −0.22 eV at −2 and −0.26 eV at −3. DD-RSH-CAM wasn't run in that cell, and its energies at those charges are given the same changes. A still larger cell might move a level by up to as much again, either way. Any other charge takes the change of the nearest one that was repeated.", "As the Fermi level rises through the gap, the defect's charge goes from +5 to +4, then +3, then +2, then +1, then 0, then −1, then −2, then −3. (+5/+4) lies 3.64 eV above the valence-band top and 6.35 eV below the conduction-band bottom. (+4/+3) lies 3.75 eV above the valence-band top and 6.24 eV below the conduction-band bottom. (+3/+2) lies 5.36 eV above the valence-band top and 4.63 eV below the conduction-band bottom. (+2/+1) lies 5.69 eV above the valence-band top and 4.30 eV below the conduction-band bottom. (+1/0) lies 6.10 eV above the valence-band top and 3.89 eV below the conduction-band bottom. (0/−1) lies 6.21 eV above the valence-band top and 3.78 eV below the conduction-band bottom. (−1/−2) lies 7.45 eV above the valence-band top and 2.54 eV below the conduction-band bottom. (−2/−3) lies 8.84 eV above the valence-band top and 1.15 eV below the conduction-band bottom.", "Counting from the valence-band top, the study from r²SCAN's energies, in HSE06's gap of 8.1 eV, has (+5/+4) at 2.22 eV; (+4/+3) at 2.40 eV; (+3/+2) at 3.93 eV; (+2/+1) at 4.44 eV; (+1/0) at 4.61 eV; (0/−1) at 5.14 eV; (−1/−2) at 6.26 eV; (−2/−3) at 7.79 eV. That puts (+5/+4) 5.89 eV, (+4/+3) 5.71 eV, (+3/+2) 4.18 eV, (+2/+1) 3.67 eV, (+1/0) 3.50 eV, (0/−1) 2.97 eV, (−1/−2) 1.85 eV and (−2/−3) 0.32 eV below HSE06's conduction-band bottom.", "At a charge of −3, it has 4 Al at 1.87 to 1.94 Å, where O had 4 Al at 1.86 to 1.97 Å. At a charge of −2, with one unpaired electron and 43% of the atoms' spin on one B, it has 4 Al at 1.91 to 1.98 Å, where O had 4 Al at 1.86 to 1.97 Å. At a charge of −1, it has 4 Al at 1.96 to 2.05 Å, where O had 4 Al at 1.86 to 1.97 Å. At a charge of 0, with one unpaired electron and 46% of the atoms' spin on one B, it has 4 Al at 1.99 to 2.18 Å, where O had 4 Al at 1.86 to 1.97 Å. At a charge of +1, it has 2 O at 1.59 to 1.69 Å and 2 Al at 2.03 to 2.10 Å, where O had 4 Al at 1.86 to 1.97 Å (of which 2 Al are now 2.09 to 2.96 Å away), and lies 1.0 Å off the site.", "The defect's own relaxation in DD-RSH-CAM gained 0.06 eV at +5, 0.05 eV at +4, 0.04 eV at +3, 0.04 eV at +2, 0.03 eV at +1, 0.03 eV at 0, 0.03 eV at −1, 0.03 eV at −2 and 0.05 eV at −3.", "At a charge of +2 the defect can capture a hole from the valence-band top, which frees 5.36 eV. The atoms then rearrange, by 14.2 amu^½ Å in mass-weighted distance, and give 2.18 eV to phonons, so the emission peaks at 3.18 eV. Of that relaxation, 1.03 eV is the correction for the cell's size, mostly for the ions' polarisation beyond it. The motion and its forces are only those within the cell. An atom moves by 1.5 Å or more, even to the nearest copy of the final structure. Any error in DD-RSH-CAM's gap passes into these energies. One pair of parabolas doesn't describe so long a move, so the phonons' energy, the Huang–Rhys factor and the barrier can't be trusted. This hybrid's light, as it's calculated here, wasn't checked against measurement.", "At a charge of +5 the correction for the cell's size is 4.0 eV. It takes the charge as a point, and hasn't been tested here at so high a charge, so what rests on that state is less sure than usual.", "The charges +4 and 0 are stable by 0.06 eV at most, which is within this method's error, so they may not all be stable. In our tests on oxides of Zn, Cd or main-group metals, DD-RSH-CAM's gap was usually wider than the measured one, in nine of them by 0.7 eV on average. So this gap may be too wide, and levels may lie nearer one edge or both than is given."]}, "run_times": ["HSE06 single point, with a search for lower states, in our DFT code, 2 runs (80 atoms): 99 to 145 s each on 8 vCPUs (AMD EPYC).", "HSE06 relaxation, with a search for lower states, in our DFT code, 7 runs (80 atoms): 16 to 29 s each on one H200.", "HSE06 band edges of the host in our DFT code (10 atoms): 10 s on 16 vCPUs (AMD EPYC).", "HSE06 relaxation of the host's own cell in our DFT code (10 atoms): 27 s on 8 vCPUs (Intel Xeon).", "HSE06 band edges of the host in our DFT code (10 atoms): 23 s on 8 vCPUs (AMD EPYC).", "HSE06 relaxation, with a search for lower states, in our DFT code, 3 runs (80 atoms): 242 to 351 s each on 8 vCPUs (AMD EPYC, Intel Xeon).", "DD-RSH-CAM single point, with a search for lower states, in our DFT code, 2 runs (80 atoms): 167 to 190 s each on 8 vCPUs (AMD EPYC).", "DD-RSH-CAM relaxation, with a search for lower states, in our DFT code, 7 runs (80 atoms): 11 to 41 s each on one H200.", "DD-RSH-CAM band edges of the host in our DFT code (10 atoms): 16 s on 16 vCPUs (AMD EPYC).", "DD-RSH-CAM relaxation of the host's own cell in our DFT code (10 atoms): 128 s on 8 vCPUs (Intel Xeon).", "DD-RSH-CAM band edges of the host in our DFT code (10 atoms): 110 s on 8 vCPUs (Intel Xeon).", "DD-RSH-CAM relaxation, with a search for lower states, in our DFT code, 3 runs (80 atoms): 258 to 448 s each on 8 vCPUs (AMD EPYC).", "HSE06 single point of a reference in our DFT code, 2 runs (2 to 12 atoms): 10 to 20 s each on 8 vCPUs (AMD EPYC).", "r²SCAN single point, with a search for lower states, in our DFT code, 10 runs (80 atoms): 26 to 165 s each on 8 vCPUs (AMD EPYC, Intel Xeon).", "r²SCAN single point of a reference in our DFT code, 2 runs (2 to 12 atoms): 4 to 9 s each on 8 vCPUs (AMD EPYC).", "G₀W₀ of the host in our DFT code (10 atoms): 29 s on 16 vCPUs (Intel Xeon).", "G₀W₀ of a doped supercell in our DFT code, 5 runs (80 atoms): 27 to 48 s each on 16 vCPUs (AMD EPYC)."]}